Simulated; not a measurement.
{"formula": "CuMnO2", "space_group": "C2/m", "property": "the gap in a hybrid made for molecules, with unscreened exchange at long range", "method": {"name": "a long-range corrected hybrid, starting from the crystal as relaxed in r²SCAN+U (U = 1.7 eV on Mn)", "program": "dft", "settings": {"hybrid": "CAM-B3LYP"}, "run_in": "CAM-B3LYP", "as_run": ["The DFT code calculated the crystal as relaxed in r²SCAN+U, with no atom moved and in its magnetic order, in CAM-B3LYP, which has 19% exact exchange at short range and 65% at long range, with parameters fitted to molecules."], "in_general": "CAM-B3LYP (Yanai et al., 2004) and LC-ωPBE (Vydrov and Scuseria, 2006) lack a crystal's screening. Spin–orbit coupling and zero-point motion are left out. Allowing for those, in our tests CAM-B3LYP's gaps were 1 to 3 eV too wide in semiconductors and main-group oxides, and LC-ωPBE's 4 to 5, reaching 5 and 7 with partly filled d shells. CAM-B3LYP was within about 1 eV in alkali halides and alkaline-earth fluorides. The DFT code gives the levels and the moments. Our own scripts find the band edges, taking levels between the k-mesh's points from a like hybrid of shorter range."}, "notes": ["The DFT code calculated the crystal as relaxed in r²SCAN+U, with no atom moved and in its magnetic order, in CAM-B3LYP, which has 19% exact exchange at short range and 65% at long range, with parameters fitted to molecules."], "structure": {"cell": {"a": 5.617, "b": 2.895, "c": 5.87, "beta": 103.99}, "sites": [["Cu", "2a", 0, 0, 0], ["Mn", "2d", 0, 0.5, 0.5], ["O", "4i", 0.0937, 0, 0.3197]], "relaxed_in": "r²SCAN+U (U = 1.7 eV on Mn)", "starting_structure": "a calculated one from the Materials Project"}, "values": {"band_gap_by_CAM-B3LYP_in_eV": 5.06}, "notes_on_the_results": {"notes": ["Band gap (CAM-B3LYP): 5.06 eV, indirect. The least direct gap is 5.54 eV. That is in the zone of the magnetic cell, which is twice as large as the crystal's primitive cell and folds its bands. r²SCAN+U's own gap is 0.75 eV, and its least direct gap is 1.12 eV.", "Moments in CAM-B3LYP: Mn 3.34 (3.39 before) μB, with a net moment of 0.00 μB per formula unit."]}, "run_times": {"this_calculation": ["CAM-B3LYP single point (8 atoms, 72 k-points, spin-polarised): 48 s on 16 vCPUs (AMD EPYC).", "The DFT code, double-range-separated hybrid single point with band energies (8 atoms, 72 k-points, bands at 8 k-points, spin-polarised): 84 s on 16 vCPUs (AMD EPYC).", "Together these used 35 vCPU-minutes."]}}